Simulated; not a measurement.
{"formula": "Ba5V2O4S8", "space_group": "Cmce", "property": "effective masses", "method": {"name": "r²SCAN without spin–orbit coupling or phonons, as the bare bands' conductivity masses, averaged over each edge's carriers at 300 K", "program": "The DFT code and BoltzTraP2 26.3.1"}, "notes": ["A carrier's mass is the harmonic mean over directions.", "The distance to the next band is the least at one k-point, among the states within 0.1 eV of the edge.", "Values are capped at 50 mₑ. A heavier mass is only rough, and the interpolation's noise can make it far too light.", "Coordinates of k are in the reciprocal axes of the conventional cell.", "The remaining notes are on the crystal's structure and ground state.", "The gap in r²SCAN is typically 20 to 30% too narrow, by our tests."], "caution": "Some of these results are doubtful; see the notes after them.", "structure": {"cell": {"a": 9.867, "b": 18.455, "c": 10.089}, "sites": [["Ba", "4a", 0, 0, 0], ["Ba", "8e", 0.25, 0.195, 0.25], ["Ba", "8f", 0, 0.108, 0.5861], ["V", "8f", 0, 0.2148, 0.974], ["O", "8f", 0, 0.2072, 0.3907], ["O", "8f", 0, 0.2407, 0.1326], ["S", "16g", 0.1073, 0.0392, 0.3007], ["S", "16g", 0.1796, 0.1506, 0.9291]], "relaxed_in": "r²SCAN", "starting_structure": "a calculated one from the Open Quantum Materials Database"}, "values": {"electron_mass_mₑ": 4.0, "electron_masses_by_direction_mₑ": {"along a": 2.6, "along b": 4.2, "along c": 7.7}, "electron_density_of_states_mass_mₑ": 3.9, "effective_density_of_conduction_states_at_300_K_per_cm3": 2e+20, "conduction_bottom_at": "zone-boundary point k = (0, 1, 0)", "distance_to_the_next_conduction_band_eV": 0.0, "hole_mass_mₑ": 2.7, "hole_masses_by_direction_mₑ": {"along a": 1.7, "along c": 1.9, "along b": "over 50"}, "hole_density_of_states_mass_mₑ": 7.8, "effective_density_of_valence_states_at_300_K_per_cm3": 5.5e+20, "valence_top_at": "Γ", "distance_to_the_next_valence_band_eV": 0.0}, "ground_state": {"method": "r²SCAN", "program": "dft", "energy_above_hull_meV_per_atom": 0, "magnetic_order": "none"}, "notes_on_the_results": {"notes": ["The valence band comes within 0.02 eV of its top at the zone-boundary point k = (0, 1, 0) too.", "Holes, whose edge lies at Γ: 1.72 mₑ along a, 1.90 along c and 180 along b, with a harmonic mean of 2.69. Their band comes within 0.02 eV of that edge at the zone-boundary point k = (0, 1, 0), where the gap counts as direct. Their density-of-states mass, with all bands and valleys, is 7.84 mₑ. At the edge's own wavevector, the next band lies 0.17 eV lower. Among the states within 0.1 eV of the edge, that vertical distance falls to zero."], "on_the_method": {"known_error": "We have no test on bands as narrow as its electrons', whose masses depend strongly on the functional, and whose real carriers often hop as small polarons, while in our tests the holes' masses of nine semiconductors were 13% off HSE06's."}}, "run_times": {"this_property": ["r²SCAN single point with band energies, 6 runs (38 atoms, 3×3×3 k-mesh): from 13 s (bands at 1 k-point) to 2.1 min (bands at 320 k-points) on 16 vCPUs (AMD EPYC), summing to 7.3 min.", "BoltzTraP2, band interpolation and Boltzmann transport (38 atoms, 14 bands, 364 irreducible k-points): 5 s on 4 vCPUs (AMD EPYC).", "Together these used 1.9 vCPU-hours."]}}